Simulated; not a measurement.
{"formula": "YMo2Si2C", "space_group": "P4/mmm", "property": "relaxed structure and formation energy", "method": {"name": "r²SCAN", "program": "dft", "known_error": "On alloys and other crystals with few anions or none in our tests, it missed measured formation enthalpies by 0.05 eV per atom and volumes by 1.5% on average. Its competing phases and elements may have used any of our builds. Put on one zero, their energies agreed within 0.13 meV per atom in nine of ten, but about one magnetic run in fifty ended in another state."}, "notes": ["A learned potential took the relaxation's first steps, and DFT finished it. No distortion of lower symmetry was looked for, except any that an order of spins or orbitals brings, so the crystal may be unstable against one.", "The hull is built from a list of measured and predicted phases of these elements, in the same method. Most of those were relaxed by a learned potential and then loosely by DFT, which in a few left the potential's cell as it was.", "In our tests the cohesive energies of 22 transition metals missed by 0.4 eV per atom on average, and a compound carries its elements' errors in proportion.", "The states at the Fermi level are averaged over about 0.1 eV.", "The formation energy is relative to hcp Y (ferromagnetic in r²SCAN, unlike the real metal; the moments lower that metal by about 40 meV per Y atom), bcc Mo, diamond Si and graphite.", "Our list of phases has no other structure of this formula, so none was compared."], "structure": {"cell": {"a": 4.201, "c": 5.291}, "sites": [["Y", "1a", 0, 0, 0], ["Mo", "2e", 0, 0.5, 0.5], ["Si", "2h", 0.5, 0.5, 0.2208], ["C", "1b", 0, 0, 0.5]], "relaxed_in": "r²SCAN", "before_relaxation": {"source": "a calculated one from the Alexandria database", "space_group": "P4/mmm", "cell": {"a": 4.216, "c": 5.317}, "sites": [["Y", "1a", 0, 0, 0], ["Mo", "2e", 0, 0.5, 0.5], ["Si", "2h", 0.5, 0.5, 0.2203], ["C", "1b", 0, 0, 0.5]]}}, "values": {"formation_energy_eV_per_atom": -0.473, "energy_above_hull_meV_per_atom": 72, "cohesive_energy_eV_per_atom": 5.86, "band_gap_eV": 0.0, "states_at_fermi_level_per_eV_per_atom": 0.46, "unenhanced_sommerfeld_coefficient_mJ_per_K2_per_mol_of_atoms": 1.08, "density_g_per_cm3": 6.21, "volume_Å3_per_atom": 15.56, "magnetic_order": "none", "dimensions_of_bonding": 3, "is_polar": false, "nearest_neighbours_Å": {"Mo–C": 2.1, "Si–Si": 2.34, "Y–C": 2.65}, "neighbours": {"Y": "2 C at 2.65 Å (180° apart), 8 Si at 3.19 Å and 8 Mo at 3.38 Å", "Mo": "2 C at 2.10 Å (180° apart), 4 Si at 2.57 Å, 4 Mo at 2.97 Å and 4 Y at 3.38 Å", "Si": "1 Si at 2.34 Å, 4 Mo at 2.57 Å and 4 Y at 3.19 Å [1 more Si at 2.95 Å]", "C": "4 Mo at 2.10 Å and 2 Y at 2.65 Å [CMo₄Y₂ octahedron]"}, "lowest_mixture_of_other_formulas": [{"formula": "Y2Mo3Si4", "space_group": "Pnma", "share_of_atoms": 0.75, "formation_energy_eV_per_atom": -0.692, "structure_is_by_analogy": true}, {"formula": "MoC", "space_group": "P-6m2", "share_of_atoms": 0.167, "formation_energy_eV_per_atom": -0.159, "structure_is_from": "the Materials Project"}, {"formula": "C", "share_of_atoms": 0.083}], "energy_above_that_mixture_meV_per_atom": 72}, "notes_on_the_results": {"notes": ["The relaxed crystal is itself among the listed phases, one built by analogy with a form of CeMo₂Si₂C.", "No lower state came from starting with parallel or opposed spins."]}, "run_times": {"relaxation_and_ground_state": ["The learned potential PET-MAD, first guess at the structure, which DFT may not use (6 atoms): 11 s on 4 vCPUs (Intel Xeon).", "r²SCAN single point, 13 runs: from 6 s (6 atoms, 360 k-points, light settings) to 27 s (12 atoms, 180 k-points, spin-polarised, light settings) on 4 vCPUs (AMD EPYC), summing to 2.5 min.", "r²SCAN relaxation (6 atoms, 392 k-points, 6 steps): 14 s on 4 vCPUs (AMD EPYC).", "r²SCAN relaxation (6 atoms, 972 k-points, 3 steps): 7 s on 16 vCPUs (AMD EPYC).", "r²SCAN single point with band energies (6 atoms, 490 k-points, bands at 228 k-points): 12 s on 4 vCPUs (AMD EPYC).", "Together these used 14 vCPU-minutes."]}}